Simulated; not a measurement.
{"formula": "Ti5Ru4Ir", "space_group": "P4/mmm", "property": "Mössbauer parameters", "of": {"nucleus": "193Ir"}, "method": {"name": "r²SCAN", "program": "dft", "known_error": "These runs use the DFT code's usual PAW data, as the ground state did."}, "notes": ["The hyperfine field rests on the calculated magnetic order, leaves out its orbital and dipolar parts, which can be as large, and isn't given as a value. It has hardly been tested at this nucleus, and may be several times off.", "Spin–orbit coupling is left out, which can move the gradients at and beside Ir. In our tests it moved some heavy elements' by next to nothing, and Bi's in Bi₂Se₃ by over half.", "The gradients are those of the magnetic state, whose order, uneven filling of the orbitals or slight distortion can give a site a gradient or an asymmetry that the structure's symmetry forbids."], "caution": "The crystal's structure or ground state is in some doubt; see the notes after the results.", "structure": {"cell": {"a": 3.075, "c": 15.322}, "sites": [["Ti", "1a", 0, 0, 0], ["Ti", "2g", 0, 0, 0.1986], ["Ti", "2g", 0, 0, 0.3969], ["Ru", "2h", 0.5, 0.5, 0.1], ["Ru", "2h", 0.5, 0.5, 0.3], ["Ir", "1d", 0.5, 0.5, 0.5]], "relaxed_in": "r²SCAN", "starting_structure": "a calculated one from the Alexandria database"}, "values": {"sites": {"Ir": {"isomer_shift_mm_per_s": 1.33, "quadrupole_splitting_mm_per_s": -1.87, "Vzz_1e21_V_per_m2": -12.1, "asymmetry": 0, "Vzz_axis": "along c", "contact_hyperfine_field_T": null}}}, "ground_state": {"method": "r²SCAN", "program": "dft", "energy_above_hull_meV_per_atom": 15, "magnetic_order": "ferromagnetic", "kind_of_order_is_decided_in_this_method": false}, "notes_on_the_results": {"notes": ["The parameters are for atoms at rest. Velocities are for the γ ray of 73 keV. The splitting has the sign of eQVzz, for the ground level's tabulated quadrupole moment Q of +751 mb (Stone, IAEA, INDC(NDS)-0833, 2021).", "At Ir the calculation gives a contact hyperfine field of +41.2 T, counted as positive along the crystal's net spin moment.", "By Löwdin's projections in the DFT code, Ir's d orbitals hold 8.00 electrons, and dxy + dx²−y² − (dxz + dyz)/2 − dz² is +0.02, with z along the axis of Vzz. These counts move charge from anions to cations, so they compare only between sites with like neighbours, and to about 0.03 electron. A positive imbalance makes Vzz more positive, but uneven p orbitals, which aren't counted, often outweigh it.", "The isomer shift is against Ir metal, from the density at the nucleus by a straight line that is fitted to the measured shifts of 7 sites. So few sites make the known error itself unsure, and five of them are complex ions, which we calculated in salts of our own choice.", "The remaining notes are on the crystal's structure and ground state.", "The magnetic order is undecided, since the lowest states are too close to rank with confidence. DFT often gives a metal weak moments that the real one lacks, so this one's may not be real.", "The moments vanish in a run with spin–orbit coupling, so the magnetic order that is given may exist only without it."]}, "run_times": {"this_property": ["r²SCAN single point with electric field gradients (10 atoms, 2,888 k-points, spin-polarised): 1.9 min on 16 vCPUs (Intel Xeon).", "r²SCAN single point with electric field gradients on a coarser k-mesh as a check (10 atoms, 1,350 k-points, spin-polarised): 21 min on 4 vCPUs (Intel Xeon).", "r²SCAN single point (10 atoms, 676 k-points, spin-polarised): 28 s on 16 vCPUs (AMD EPYC).", "Together these used 2.0 vCPU-hours."]}}